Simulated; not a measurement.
{"material": "amorphous Hf₀.₆Ho₀.₄O₁.₈ on GaN", "family": "amorphous insulators on GaN and silicon carbide", "design": {"channel": "GaN", "host": "Hf", "guest": "Ho", "share": 0.4, "nitrogen": 0}, "what": "one periodic stack of amorphous Hf₀.₆Ho₀.₄O₁.₈ and GaN(0001), with two interfaces", "formula": "Ga120Hf21Ho14H18N120O72", "method": "Quenched from the melt with the learned potential PET-MAD, and partly relaxed in r²SCAN (our DFT code) with the channel's inner planes held. The barriers use this stack's line-up, HSE06 edges for the channel, and dielectric-dependent PBE0 edges for the vibrating glass. The channel is two mirrored halves, whose backs are capped with hydrogen and face each other across a gap.", "check_against_measurements": {"summary": "Barriers for holes were compared with 18 photoemission values from three groups, mostly of simple oxides on GaN. A change of insulator within one group's values was 0.63 eV off, against 1.03 eV for predicting no change, but among the metal oxides alone it was hardly better than predicting no change. Barriers for electrons failed the same check (1.6 eV off, no better than no change), and oxynitrides, the interface's own dipole and the other properties are unchecked.", "properties": {"barrier for holes": {"bar": "missed, with an error in a change of 0.63 eV, where 0.5 was allowed and predicting no change gives 1.03", "least_change_taken_as_resolved": "0.65 eV"}}, "failed": {"barrier for electrons": "an error in a change of 1.63 eV, against a bar of 0.50 and 1.60 for predicting no change"}}, "known_limit": "Against 12 measured cases on GaN and SiC, ten of this method's conduction edges were within about 0.8 eV, as often high as low. MgO's was about 3 eV too low, and that of an oxide of Al and Ti 1.5 eV too high. So a change in the barrier for electrons between insulators was no better than predicting none. Where our DFT code holds a lanthanide's 4f shell in the core, it uses pslibrary's PAW files with an added f projector. That projector was set by agreement with VASP, so a repeat in VASP isn't wholly independent.", "caveats": ["The learned potential treated Ho as Y. DFT has Ho with its 4f shell in the core, so the edges leave out any 4f levels.", "By our own rule, a cell is partly crystallised if its cations' strongest Bragg peak is over half a perfect crystal's. Glassy ones have 0.15 to 0.4 of it, and some lie between.", "The hybrid's gaps of these glasses can miss those of real films by about 2 eV either way. Silica's is 9.9 eV against a measured 8.9 (Afanas'ev and Stesmans, 2000), and MgO's barriers on GaN are 2.3 eV for holes and 0.1 for electrons, against a measured 1.2 and 2.8 (Supardan and colleagues, 2019)."], "against_photoemission": "This very pair wasn't compared. In the check's HfO₂ on GaN, the barrier for holes is 0.31 eV above the median of 2 series of measurements (whose values span 1.3 eV). This design may miss by another amount.", "quench_ps": 13.8, "partly_crystallised": false, "strongest_bragg_peak_of_the_cations": 0.201, "barriers_ev": {"electrons": 1.648, "holes": 1.188}, "r2scan_gap_at_one_k_point_ev": 2.342, "largest_force_left_ev_angstrom": 0.123, "structure_from_learned_potential": {"lattice_angstrom": [[9.567, 5.524, 0.0], [-9.567, 5.524, 0.0], [0.0, 0.0, 44.454]], "sites_fractional": [["Ga", 0.9942, 0.4955, 0.6313], ["Ga", 0.1652, 0.8234, 0.633], ["Ga", 0.9973, 0.0065, 0.6311], ["Ga", 0.1683, 0.3333, 0.6279], ["Ga", 0.3346, 0.6624, 0.6296], ["Ga", 0.3293, 0.1624, 0.6314], ["Ga", 0.5036, 0.5037, 0.6303], ["Ga", 0.6669, 0.8349, 0.6282], ["Ga", 0.4974, 0.9968, 0.6308], ["Ga", 0.6603, 0.3286, 0.6338], ["Ga", 0.8316, 0.6651, 0.6329], ["Ga", 0.8338, 0.1677, 0.63], ["N", 0.1635, 0.6604, 0.6166], ["N", 0.329, 0.9942, 0.6177], ["N", 0.1672, 0.1647, 0.6155], ["N", 0.336, 0.4989, 0.615], ["N", 0.4974, 0.8322, 0.6158], ["N", 0.4975, 0.3305, 0.6176], ["N", 0.6699, 0.669, 0.6158], ["N", 0.833, 0.0025, 0.6151], ["N", 0.6647, 0.1663, 0.6173], ["N", 0.827, 0.4952, 0.6179], ["N", 0.0009, 0.8349, 0.6192], ["N", 0.999, 0.3334, 0.616], ["Ga", 0.166, 0.666, 0.5729], ["Ga", 0.3323, 0.9989, 0.5733], ["Ga", 0.167, 0.1659, 0.5722], ["Ga", 0.3342, 0.5001, 0.5719], ["Ga", 0.4995, 0.8334, 0.5722], ["Ga", 0.5, 0.3328, 0.5733], ["Ga", 0.6675, 0.6667, 0.5724], ["Ga", 0.834, 0.0007, 0.572], ["Ga", 0.6664, 0.1672, 0.5731], ["Ga", 0.8319, 0.4991, 0.5736], ["Ga", 0.0003, 0.8335, 0.574], ["Ga", 0.9996, 0.3337, 0.5724], ["N", 0.0, 0.5, 0.5583], ["N", 0.1667, 0.8333, 0.5583], ["N", 0.0, 0.0, 0.5583], ["N", 0.1667, 0.3333, 0.5583], ["N", 0.3333, 0.6667, 0.5583], ["N", 0.3333, 0.1667, 0.5583], ["N", 0.5, 0.5, 0.5583], ["N", 0.6667, 0.8333, 0.5583], ["N", 0.5, 0.0, 0.5583], ["N", 0.6667, 0.3333, 0.5583], ["N", 0.8333, 0.6667, 0.5583], ["N", 0.8333, 0.1667, 0.5583], ["Ga", 0.0, 0.5, 0.5143], ["Ga", 0.1667, 0.8333, 0.5143], ["Ga", 0.0, 0.0, 0.5143], ["Ga", 0.1667, 0.3333, 0.5143], ["Ga", 0.3333, 0.6667, 0.5143], ["Ga", 0.3333, 0.1667, 0.5143], ["Ga", 0.5, 0.5, 0.5143], ["Ga", 0.6667, 0.8333, 0.5143], ["Ga", 0.5, 0.0, 0.5143], ["Ga", 0.6667, 0.3333, 0.5143], ["Ga", 0.8333, 0.6667, 0.5143], ["Ga", 0.8333, 0.1667, 0.5143], ["N", 0.1667, 0.6667, 0.4999], ["N", 0.3333, 1.0, 0.4999], ["N", 0.1667, 0.1667, 0.4999], ["N", 0.3333, 0.5, 0.4999], ["N", 0.5, 0.8333, 0.4999], ["N", 0.5, 0.3333, 0.4999], ["N", 0.6667, 0.6667, 0.4999], ["N", 0.8333, 1.0, 0.4999], ["N", 0.6667, 0.1667, 0.4999], ["N", 0.8333, 0.5, 0.4999], ["N", 0.0, 0.8333, 0.4999], ["N", 1.0, 0.3333, 0.4999], ["Ga", 0.1667, 0.6667, 0.4559], ["Ga", 0.3333, 1.0, 0.4559], ["Ga", 0.1667, 0.1667, 0.4559], ["Ga", 0.3333, 0.5, 0.4559], ["Ga", 0.5, 0.8333, 0.4559], ["Ga", 0.5, 0.3333, 0.4559], ["Ga", 0.6667, 0.6667, 0.4559], ["Ga", 0.8333, 1.0, 0.4559], ["Ga", 0.6667, 0.1667, 0.4559], ["Ga", 0.8333, 0.5, 0.4559], ["Ga", 0.0, 0.8333, 0.4559], ["Ga", 1.0, 0.3333, 0.4559], ["N", 0.0, 0.5, 0.4415], ["N", 0.1667, 0.8333, 0.4415], ["N", 0.0, 0.0, 0.4415], ["N", 0.1667, 0.3333, 0.4415], ["N", 0.3333, 0.6667, 0.4415], ["N", 0.3333, 0.1667, 0.4415], ["N", 0.5, 0.5, 0.4415], ["N", 0.6667, 0.8333, 0.4415], ["N", 0.5, 0.0, 0.4415], ["N", 0.6667, 0.3333, 0.4415], ["N", 0.8333, 0.6667, 0.4415], ["N", 0.8333, 0.1667, 0.4415], ["Ga", 0.0, 0.5, 0.3975], ["Ga", 0.1667, 0.8333, 0.3975], ["Ga", 0.0, 0.0, 0.3975], ["Ga", 0.1667, 0.3333, 0.3975], ["Ga", 0.3333, 0.6667, 0.3975], ["Ga", 0.3333, 0.1667, 0.3975], ["Ga", 0.5, 0.5, 0.3975], ["Ga", 0.6667, 0.8333, 0.3975], ["Ga", 0.5, 0.0, 0.3975], ["Ga", 0.6667, 0.3333, 0.3975], ["Ga", 0.8333, 0.6667, 0.3975], ["Ga", 0.8333, 0.1667, 0.3975], ["N", 0.1667, 0.6667, 0.3831], ["N", 0.3333, 1.0, 0.3831], ["N", 0.1667, 0.1667, 0.3831], ["N", 0.3333, 0.5, 0.3831], ["N", 0.5, 0.8333, 0.3831], ["N", 0.5, 0.3333, 0.3831], ["N", 0.6667, 0.6667, 0.3831], ["N", 0.8333, 1.0, 0.3831], ["N", 0.6667, 0.1667, 0.3831], ["N", 0.8333, 0.5, 0.3831], ["N", 0.0, 0.8333, 0.3831], ["N", 1.0, 0.3333, 0.3831], ["H", 0.3333, 1.0, 0.3601], ["H", 0.1667, 0.1667, 0.3601], ["H", 0.3333, 0.5, 0.3601], ["H", 0.5, 0.8333, 0.3601], ["H", 0.6667, 0.6667, 0.3601], ["H", 0.6667, 0.1667, 0.3601], ["H", 0.8333, 0.5, 0.3601], ["H", 0.0, 0.8333, 0.3601], ["H", 1.0, 0.3333, 0.3601], ["Ga", 0.9996, 0.4973, 0.0009], ["Ga", 0.169, 0.8336, 0.9985], ["Ga", 0.0075, 0.003, 0.0025], ["Ga", 0.1718, 0.3352, 0.0002], ["Ga", 0.3377, 0.6681, 0.9988], ["Ga", 0.3368, 0.1667, 0.9997], ["Ga", 0.5038, 0.5029, 0.9999], ["Ga", 0.6677, 0.8332, 0.0036], ["Ga", 0.5011, 0.9991, 0.9992], ["Ga", 0.6691, 0.3347, 0.0005], ["Ga", 0.8366, 0.6691, 0.0018], ["Ga", 0.8338, 0.1616, 0.0007], ["N", 0.1679, 0.6659, 0.0129], ["N", 0.3344, 0.9997, 0.0142], ["N", 0.1737, 0.1712, 0.0151], ["N", 0.3361, 0.5021, 0.0144], ["N", 0.5001, 0.8349, 0.0153], ["N", 0.5023, 0.3343, 0.0139], ["N", 0.6691, 0.6654, 0.0156], ["N", 0.8381, 0.9993, 0.0158], ["N", 0.6684, 0.1669, 0.0138], ["N", 0.8345, 0.4992, 0.0151], ["N", 0.0049, 0.834, 0.015], ["N", 0.0021, 0.3316, 0.0143], ["Ga", 0.1673, 0.6671, 0.0577], ["Ga", 0.3333, 0.9998, 0.058], ["Ga", 0.1682, 0.1679, 0.0587], ["Ga", 0.3338, 0.5007, 0.0582], ["Ga", 0.4992, 0.8337, 0.0587], ["Ga", 0.5001, 0.3335, 0.0581], ["Ga", 0.6667, 0.6659, 0.0591], ["Ga", 0.8342, 0.0002, 0.0592], ["Ga", 0.6666, 0.1664, 0.0581], ["Ga", 0.8334, 0.4996, 0.0588], ["Ga", 0.0012, 0.8333, 0.0587], ["Ga", 0.0005, 0.333, 0.0583], ["N", 0.0, 0.5, 0.0728], ["N", 0.1667, 0.8333, 0.0728], ["N", 0.0, 0.0, 0.0728], ["N", 0.1667, 0.3333, 0.0728], ["N", 0.3333, 0.6667, 0.0728], ["N", 0.3333, 0.1667, 0.0728], ["N", 0.5, 0.5, 0.0728], ["N", 0.6667, 0.8333, 0.0728], ["N", 0.5, 0.0, 0.0728], ["N", 0.6667, 0.3333, 0.0728], ["N", 0.8333, 0.6667, 0.0728], ["N", 0.8333, 0.1667, 0.0728], ["Ga", 0.0, 0.5, 0.1168], ["Ga", 0.1667, 0.8333, 0.1168], ["Ga", 0.0, 0.0, 0.1168], ["Ga", 0.1667, 0.3333, 0.1168], ["Ga", 0.3333, 0.6667, 0.1168], ["Ga", 0.3333, 0.1667, 0.1168], ["Ga", 0.5, 0.5, 0.1168], ["Ga", 0.6667, 0.8333, 0.1168], ["Ga", 0.5, 0.0, 0.1168], ["Ga", 0.6667, 0.3333, 0.1168], ["Ga", 0.8333, 0.6667, 0.1168], ["Ga", 0.8333, 0.1667, 0.1168], ["N", 0.1667, 0.6667, 0.1312], ["N", 0.3333, 1.0, 0.1312], ["N", 0.1667, 0.1667, 0.1312], ["N", 0.3333, 0.5, 0.1312], ["N", 0.5, 0.8333, 0.1312], ["N", 0.5, 0.3333, 0.1312], ["N", 0.6667, 0.6667, 0.1312], ["N", 0.8333, 1.0, 0.1312], ["N", 0.6667, 0.1667, 0.1312], ["N", 0.8333, 0.5, 0.1312], ["N", 0.0, 0.8333, 0.1312], ["N", 1.0, 0.3333, 0.1312], ["Ga", 0.1667, 0.6667, 0.1753], ["Ga", 0.3333, 1.0, 0.1753], ["Ga", 0.1667, 0.1667, 0.1753], ["Ga", 0.3333, 0.5, 0.1753], ["Ga", 0.5, 0.8333, 0.1753], ["Ga", 0.5, 0.3333, 0.1753], ["Ga", 0.6667, 0.6667, 0.1753], ["Ga", 0.8333, 1.0, 0.1753], ["Ga", 0.6667, 0.1667, 0.1753], ["Ga", 0.8333, 0.5, 0.1753], ["Ga", 0.0, 0.8333, 0.1753], ["Ga", 1.0, 0.3333, 0.1753], ["N", 0.0, 0.5, 0.1897], ["N", 0.1667, 0.8333, 0.1897], ["N", 0.0, 0.0, 0.1897], ["N", 0.1667, 0.3333, 0.1897], ["N", 0.3333, 0.6667, 0.1897], ["N", 0.3333, 0.1667, 0.1897], ["N", 0.5, 0.5, 0.1897], ["N", 0.6667, 0.8333, 0.1897], ["N", 0.5, 0.0, 0.1897], ["N", 0.6667, 0.3333, 0.1897], ["N", 0.8333, 0.6667, 0.1897], ["N", 0.8333, 0.1667, 0.1897], ["Ga", 0.0, 0.5, 0.2337], ["Ga", 0.1667, 0.8333, 0.2337], ["Ga", 0.0, 0.0, 0.2337], ["Ga", 0.1667, 0.3333, 0.2337], ["Ga", 0.3333, 0.6667, 0.2337], ["Ga", 0.3333, 0.1667, 0.2337], ["Ga", 0.5, 0.5, 0.2337], ["Ga", 0.6667, 0.8333, 0.2337], ["Ga", 0.5, 0.0, 0.2337], ["Ga", 0.6667, 0.3333, 0.2337], ["Ga", 0.8333, 0.6667, 0.2337], ["Ga", 0.8333, 0.1667, 0.2337], ["N", 0.1667, 0.6667, 0.2481], ["N", 0.3333, 1.0, 0.2481], ["N", 0.1667, 0.1667, 0.2481], ["N", 0.3333, 0.5, 0.2481], ["N", 0.5, 0.8333, 0.2481], ["N", 0.5, 0.3333, 0.2481], ["N", 0.6667, 0.6667, 0.2481], ["N", 0.8333, 1.0, 0.2481], ["N", 0.6667, 0.1667, 0.2481], ["N", 0.8333, 0.5, 0.2481], ["N", 0.0, 0.8333, 0.2481], ["N", 1.0, 0.3333, 0.2481], ["H", 0.3333, 1.0, 0.271], ["H", 0.1667, 0.1667, 0.271], ["H", 0.3333, 0.5, 0.271], ["H", 0.5, 0.8333, 0.271], ["H", 0.6667, 0.6667, 0.271], ["H", 0.6667, 0.1667, 0.271], ["H", 0.8333, 0.5, 0.271], ["H", 0.0, 0.8333, 0.271], ["H", 1.0, 0.3333, 0.271], ["O", 0.3602, 0.0245, 0.9065], ["O", 0.9986, 0.8786, 0.9095], ["Hf", 0.1692, 0.9981, 0.9327], ["O", 0.3491, 0.2937, 0.7845], ["O", 0.8126, 0.936, 0.8829], ["O", 0.5367, 0.8501, 0.9085], ["Ho", 0.5511, 0.1644, 0.7996], ["O", 0.2172, 0.1524, 0.898], ["Ho", 0.8464, 0.9535, 0.9338], ["O", 0.6352, 0.8624, 0.728], ["O", 0.9912, 0.7595, 0.7955], ["O", 0.672, 0.348, 0.9571], ["O", 0.7575, 0.1861, 0.7894], ["Ho", 0.349, 0.3708, 0.6972], ["O", 0.3408, 0.1696, 0.9573], ["O", 0.8231, 0.6564, 0.6739], ["O", 0.5102, 0.0097, 0.6728], ["O", 0.8602, 0.4548, 0.8254], ["O", 0.7008, 0.7122, 0.9136], ["O", 0.4409, 0.3563, 0.8482], ["O", 0.6347, 0.3778, 0.7866], ["O", 0.7023, 0.6355, 0.8481], ["O", 0.8531, 0.6625, 0.9609], ["Ho", 0.6035, 0.7193, 0.8184], ["Hf", 0.0182, 0.1053, 0.8677], ["O", 0.1398, 0.3285, 0.8559], ["O", 0.3243, 0.5832, 0.8403], ["O", 0.4132, 0.515, 0.7349], ["O", 0.6955, 0.1846, 0.9056], ["O", 0.4401, 0.2693, 0.7314], ["Ho", 0.6719, 0.0218, 0.874], ["O", 0.5307, 0.8702, 0.8391], ["O", 0.1482, 0.1655, 0.7223], ["Hf", 0.3621, 0.1512, 0.8672], ["O", 0.6655, 0.5307, 0.7279], ["O", 0.2012, 0.1416, 0.8379], ["O", 0.1845, 0.8487, 0.9562], ["Ho", 0.811, 0.4905, 0.704], ["O", 0.3285, 0.1525, 0.6736], ["Hf", 0.9992, 0.3078, 0.9372], ["Ho", 0.0893, 0.9322, 0.6958], ["O", 0.1572, 0.7901, 0.6751], ["O", 0.9051, 0.8276, 0.7221], ["O", 0.1725, 0.34, 0.9579], ["Ho", 0.8794, 0.8486, 0.7676], ["O", 0.0754, 0.0308, 0.782], ["Hf", 0.217, 0.5113, 0.8805], ["Ho", 0.6673, 0.4214, 0.8596], ["Hf", 0.8373, 0.7573, 0.8805], ["O", 0.4378, 0.5462, 0.7939], ["Ho", 0.6722, 0.7009, 0.7008], ["O", 0.9845, 0.4945, 0.6736], ["O", 0.1697, 0.328, 0.6687], ["O", 0.0014, 0.0405, 0.672], ["Hf", 0.1718, 0.6137, 0.694], ["O", 0.6678, 0.8295, 0.963], ["O", 0.5092, 0.302, 0.901], ["O", 0.5037, 0.9554, 0.7772], ["O", 0.639, 0.3092, 0.6771], ["Hf", 0.2948, 0.3734, 0.8222], ["O", 0.8397, 0.1684, 0.6721], ["O", 0.3667, 0.5267, 0.9065], ["O", 0.8735, 0.1379, 0.8473], ["O", 0.7376, 0.9041, 0.7898], ["O", 0.2569, 0.7074, 0.7338], ["Hf", 0.5316, 0.4644, 0.7632], ["O", 0.9708, 0.4679, 0.959], ["Hf", 0.675, 0.007, 0.6951], ["O", 0.9091, 0.5184, 0.7502], ["O", 0.3082, 0.0235, 0.7873], ["Hf", 0.547, 0.1733, 0.93], ["Hf", 0.0156, 0.2146, 0.6992], ["O", 0.0396, 0.4389, 0.9029], ["Ho", 0.9405, 0.3092, 0.8175], ["O", 0.8522, 0.1107, 0.7285], ["Hf", 0.2505, 0.1346, 0.7565], ["Hf", 0.3279, 0.7782, 0.8387], ["Ho", 0.2511, 0.5285, 0.7606], ["Hf", 0.7007, 0.0216, 0.7617], ["O", 0.035, 0.0125, 0.9614], ["O", 0.3273, 0.6456, 0.6705], ["O", 0.4951, 0.0116, 0.958], ["Ho", 0.3395, 0.8259, 0.9261], ["O", 0.4995, 0.5127, 0.9586], ["O", 0.5999, 0.0995, 0.7268], ["O", 0.8453, 0.1459, 0.9598], ["O", 0.2765, 0.9881, 0.7291], ["O", 0.1257, 0.4237, 0.7184], ["Hf", 0.3151, 0.8685, 0.7621], ["Hf", 0.8382, 0.515, 0.9372], ["O", 0.2517, 0.7275, 0.7959], ["O", 0.5519, 0.183, 0.8478], ["Hf", 0.5301, 0.6888, 0.9333], ["O", 0.9777, 0.9072, 0.8485], ["O", 0.2477, 0.7094, 0.8806], ["Ho", 0.3554, 0.344, 0.9288], ["O", 0.5159, 0.5221, 0.671], ["O", 0.2767, 0.939, 0.8448], ["O", 0.9877, 0.1617, 0.9094], ["O", 0.6713, 0.857, 0.669], ["Hf", 0.4799, 0.1489, 0.7006], ["O", 0.8261, 0.563, 0.8942], ["Hf", 0.8403, 0.5474, 0.7879], ["O", 0.7108, 0.6385, 0.7834], ["O", 0.137, 0.3697, 0.7946], ["O", 0.362, 0.6872, 0.9578], ["Hf", 0.1249, 0.9417, 0.8178]]}, "structure_after_r2scan": {"lattice_angstrom": [[9.567, 5.524, 0.0], [-9.567, 5.524, 0.0], [0.0, 0.0, 44.454]], "sites_fractional": [["Ga", 0.994, 0.4972, 0.6317], ["Ga", 0.1648, 0.8254, 0.633], ["Ga", 0.9978, 0.0072, 0.6313], ["Ga", 0.1695, 0.3347, 0.6289], ["Ga", 0.3333, 0.6635, 0.6298], ["Ga", 0.3299, 0.1634, 0.6314], ["Ga", 0.5041, 0.5061, 0.6304], ["Ga", 0.6671, 0.8364, 0.6281], ["Ga", 0.4981, 0.9975, 0.631], ["Ga", 0.66, 0.3294, 0.6341], ["Ga", 0.8317, 0.6659, 0.6327], ["Ga", 0.835, 0.169, 0.6303], ["N", 0.1629, 0.662, 0.6167], ["N", 0.33, 0.9955, 0.6178], ["N", 0.1678, 0.1663, 0.6158], ["N", 0.3359, 0.5005, 0.6153], ["N", 0.4971, 0.8328, 0.616], ["N", 0.4979, 0.3322, 0.6178], ["N", 0.6704, 0.6706, 0.6158], ["N", 0.8337, 0.0041, 0.6152], ["N", 0.6654, 0.1675, 0.6176], ["N", 0.8266, 0.4956, 0.6179], ["N", 0.0009, 0.8357, 0.6189], ["N", 0.0005, 0.3353, 0.6166], ["Ga", 0.1658, 0.6662, 0.5729], ["Ga", 0.3324, 0.999, 0.5734], ["Ga", 0.167, 0.1663, 0.5725], ["Ga", 0.334, 0.5002, 0.5722], ["Ga", 0.4993, 0.8334, 0.5724], ["Ga", 0.5, 0.3331, 0.5735], ["Ga", 0.6676, 0.6669, 0.5725], ["Ga", 0.8341, 0.001, 0.5721], ["Ga", 0.6666, 0.1674, 0.5733], ["Ga", 0.8318, 0.4991, 0.5736], ["Ga", 0.0002, 0.8338, 0.574], ["Ga", 0.0001, 0.334, 0.5727], ["N", 0.0, 0.5, 0.5583], ["N", 0.1667, 0.8333, 0.5583], ["N", 0.0, 0.0, 0.5583], ["N", 0.1667, 0.3333, 0.5583], ["N", 0.3333, 0.6667, 0.5583], ["N", 0.3333, 0.1667, 0.5583], ["N", 0.5, 0.5, 0.5583], ["N", 0.6667, 0.8333, 0.5583], ["N", 0.5, 0.0, 0.5583], ["N", 0.6667, 0.3333, 0.5583], ["N", 0.8333, 0.6667, 0.5583], ["N", 0.8333, 0.1667, 0.5583], ["Ga", 0.0, 0.5, 0.5143], ["Ga", 0.1667, 0.8333, 0.5143], ["Ga", 0.0, 0.0, 0.5143], ["Ga", 0.1667, 0.3333, 0.5143], ["Ga", 0.3333, 0.6667, 0.5143], ["Ga", 0.3333, 0.1667, 0.5143], ["Ga", 0.5, 0.5, 0.5143], ["Ga", 0.6667, 0.8333, 0.5143], ["Ga", 0.5, 0.0, 0.5143], ["Ga", 0.6667, 0.3333, 0.5143], ["Ga", 0.8333, 0.6667, 0.5143], ["Ga", 0.8333, 0.1667, 0.5143], ["N", 0.1667, 0.6667, 0.4999], ["N", 0.3333, 1.0, 0.4999], ["N", 0.1667, 0.1667, 0.4999], ["N", 0.3333, 0.5, 0.4999], ["N", 0.5, 0.8333, 0.4999], ["N", 0.5, 0.3333, 0.4999], ["N", 0.6667, 0.6667, 0.4999], ["N", 0.8333, 1.0, 0.4999], ["N", 0.6667, 0.1667, 0.4999], ["N", 0.8333, 0.5, 0.4999], ["N", 0.0, 0.8333, 0.4999], ["N", 1.0, 0.3333, 0.4999], ["Ga", 0.1667, 0.6667, 0.4559], ["Ga", 0.3333, 1.0, 0.4559], ["Ga", 0.1667, 0.1667, 0.4559], ["Ga", 0.3333, 0.5, 0.4559], ["Ga", 0.5, 0.8333, 0.4559], ["Ga", 0.5, 0.3333, 0.4559], ["Ga", 0.6667, 0.6667, 0.4559], ["Ga", 0.8333, 1.0, 0.4559], ["Ga", 0.6667, 0.1667, 0.4559], ["Ga", 0.8333, 0.5, 0.4559], ["Ga", 0.0, 0.8333, 0.4559], ["Ga", 1.0, 0.3333, 0.4559], ["N", 0.0, 0.5, 0.4415], ["N", 0.1667, 0.8333, 0.4415], ["N", 0.0, 0.0, 0.4415], ["N", 0.1667, 0.3333, 0.4415], ["N", 0.3333, 0.6667, 0.4415], ["N", 0.3333, 0.1667, 0.4415], ["N", 0.5, 0.5, 0.4415], ["N", 0.6667, 0.8333, 0.4415], ["N", 0.5, 0.0, 0.4415], ["N", 0.6667, 0.3333, 0.4415], ["N", 0.8333, 0.6667, 0.4415], ["N", 0.8333, 0.1667, 0.4415], ["Ga", 0.0, 0.5, 0.3975], ["Ga", 0.1667, 0.8333, 0.3975], ["Ga", 0.0, 0.0, 0.3975], ["Ga", 0.1667, 0.3333, 0.3975], ["Ga", 0.3333, 0.6667, 0.3975], ["Ga", 0.3333, 0.1667, 0.3975], ["Ga", 0.5, 0.5, 0.3975], ["Ga", 0.6667, 0.8333, 0.3975], ["Ga", 0.5, 0.0, 0.3975], ["Ga", 0.6667, 0.3333, 0.3975], ["Ga", 0.8333, 0.6667, 0.3975], ["Ga", 0.8333, 0.1667, 0.3975], ["N", 0.1667, 0.6667, 0.3831], ["N", 0.3333, 1.0, 0.3831], ["N", 0.1667, 0.1667, 0.3831], ["N", 0.3333, 0.5, 0.3831], ["N", 0.5, 0.8333, 0.3831], ["N", 0.5, 0.3333, 0.3831], ["N", 0.6667, 0.6667, 0.3831], ["N", 0.8333, 1.0, 0.3831], ["N", 0.6667, 0.1667, 0.3831], ["N", 0.8333, 0.5, 0.3831], ["N", 0.0, 0.8333, 0.3831], ["N", 1.0, 0.3333, 0.3831], ["H", 0.3333, 1.0, 0.3601], ["H", 0.1667, 0.1667, 0.3601], ["H", 0.3333, 0.5, 0.3601], ["H", 0.5, 0.8333, 0.3601], ["H", 0.6667, 0.6667, 0.3601], ["H", 0.6667, 0.1667, 0.3601], ["H", 0.8333, 0.5, 0.3601], ["H", 0.0, 0.8333, 0.3601], ["H", 1.0, 0.3333, 0.3601], ["Ga", 0.9983, 0.4974, 0.0009], ["Ga", 0.1679, 0.8344, 0.9982], ["Ga", 0.0057, 0.0032, 0.0021], ["Ga", 0.1707, 0.3356, 1.0], ["Ga", 0.3367, 0.6692, 0.9988], ["Ga", 0.3353, 0.1673, 0.9994], ["Ga", 0.5025, 0.5032, 0.9995], ["Ga", 0.6667, 0.8337, 0.0032], ["Ga", 0.4999, 0.0002, 0.9989], ["Ga", 0.6682, 0.3353, 0.0001], ["Ga", 0.8358, 0.6686, 0.0011], ["Ga", 0.8325, 0.1618, 0.0006], ["N", 0.1668, 0.6667, 0.0128], ["N", 0.3333, 0.0004, 0.014], ["N", 0.1723, 0.1713, 0.0148], ["N", 0.3353, 0.5028, 0.0142], ["N", 0.4995, 0.8361, 0.0151], ["N", 0.5015, 0.3348, 0.0136], ["N", 0.6685, 0.6656, 0.0152], ["N", 0.8369, 0.9995, 0.0157], ["N", 0.6675, 0.1677, 0.0136], ["N", 0.8334, 0.4993, 0.015], ["N", 0.0037, 0.8341, 0.0146], ["N", 0.0015, 0.3318, 0.0143], ["Ga", 0.1671, 0.6673, 0.0576], ["Ga", 0.3332, 1.0, 0.0578], ["Ga", 0.168, 0.1679, 0.0585], ["Ga", 0.3336, 0.5007, 0.058], ["Ga", 0.4992, 0.8339, 0.0585], ["Ga", 0.5, 0.3336, 0.0579], ["Ga", 0.6667, 0.6659, 0.0587], ["Ga", 0.8341, 0.0002, 0.0591], ["Ga", 0.6664, 0.1665, 0.058], ["Ga", 0.8331, 0.4997, 0.0587], ["Ga", 0.0009, 0.8332, 0.0584], ["Ga", 0.0005, 0.333, 0.0583], ["N", 0.0, 0.5, 0.0728], ["N", 0.1667, 0.8333, 0.0728], ["N", 0.0, 0.0, 0.0728], ["N", 0.1667, 0.3333, 0.0728], ["N", 0.3333, 0.6667, 0.0728], ["N", 0.3333, 0.1667, 0.0728], ["N", 0.5, 0.5, 0.0728], ["N", 0.6667, 0.8333, 0.0728], ["N", 0.5, 0.0, 0.0728], ["N", 0.6667, 0.3333, 0.0728], ["N", 0.8333, 0.6667, 0.0728], ["N", 0.8333, 0.1667, 0.0728], ["Ga", 0.0, 0.5, 0.1168], ["Ga", 0.1667, 0.8333, 0.1168], ["Ga", 0.0, 0.0, 0.1168], ["Ga", 0.1667, 0.3333, 0.1168], ["Ga", 0.3333, 0.6667, 0.1168], ["Ga", 0.3333, 0.1667, 0.1168], ["Ga", 0.5, 0.5, 0.1168], ["Ga", 0.6667, 0.8333, 0.1168], ["Ga", 0.5, 0.0, 0.1168], ["Ga", 0.6667, 0.3333, 0.1168], ["Ga", 0.8333, 0.6667, 0.1168], ["Ga", 0.8333, 0.1667, 0.1168], ["N", 0.1667, 0.6667, 0.1312], ["N", 0.3333, 1.0, 0.1312], ["N", 0.1667, 0.1667, 0.1312], ["N", 0.3333, 0.5, 0.1312], ["N", 0.5, 0.8333, 0.1312], ["N", 0.5, 0.3333, 0.1312], ["N", 0.6667, 0.6667, 0.1312], ["N", 0.8333, 1.0, 0.1312], ["N", 0.6667, 0.1667, 0.1312], ["N", 0.8333, 0.5, 0.1312], ["N", 0.0, 0.8333, 0.1312], ["N", 1.0, 0.3333, 0.1312], ["Ga", 0.1667, 0.6667, 0.1753], ["Ga", 0.3333, 1.0, 0.1753], ["Ga", 0.1667, 0.1667, 0.1753], ["Ga", 0.3333, 0.5, 0.1753], ["Ga", 0.5, 0.8333, 0.1753], ["Ga", 0.5, 0.3333, 0.1753], ["Ga", 0.6667, 0.6667, 0.1753], ["Ga", 0.8333, 1.0, 0.1753], ["Ga", 0.6667, 0.1667, 0.1753], ["Ga", 0.8333, 0.5, 0.1753], ["Ga", 0.0, 0.8333, 0.1753], ["Ga", 1.0, 0.3333, 0.1753], ["N", 0.0, 0.5, 0.1897], ["N", 0.1667, 0.8333, 0.1897], ["N", 0.0, 0.0, 0.1897], ["N", 0.1667, 0.3333, 0.1897], ["N", 0.3333, 0.6667, 0.1897], ["N", 0.3333, 0.1667, 0.1897], ["N", 0.5, 0.5, 0.1897], ["N", 0.6667, 0.8333, 0.1897], ["N", 0.5, 0.0, 0.1897], ["N", 0.6667, 0.3333, 0.1897], ["N", 0.8333, 0.6667, 0.1897], ["N", 0.8333, 0.1667, 0.1897], ["Ga", 0.0, 0.5, 0.2337], ["Ga", 0.1667, 0.8333, 0.2337], ["Ga", 0.0, 0.0, 0.2337], ["Ga", 0.1667, 0.3333, 0.2337], ["Ga", 0.3333, 0.6667, 0.2337], ["Ga", 0.3333, 0.1667, 0.2337], ["Ga", 0.5, 0.5, 0.2337], ["Ga", 0.6667, 0.8333, 0.2337], ["Ga", 0.5, 0.0, 0.2337], ["Ga", 0.6667, 0.3333, 0.2337], ["Ga", 0.8333, 0.6667, 0.2337], ["Ga", 0.8333, 0.1667, 0.2337], ["N", 0.1667, 0.6667, 0.2481], ["N", 0.3333, 1.0, 0.2481], ["N", 0.1667, 0.1667, 0.2481], ["N", 0.3333, 0.5, 0.2481], ["N", 0.5, 0.8333, 0.2481], ["N", 0.5, 0.3333, 0.2481], ["N", 0.6667, 0.6667, 0.2481], ["N", 0.8333, 1.0, 0.2481], ["N", 0.6667, 0.1667, 0.2481], ["N", 0.8333, 0.5, 0.2481], ["N", 0.0, 0.8333, 0.2481], ["N", 1.0, 0.3333, 0.2481], ["H", 0.3333, 1.0, 0.271], ["H", 0.1667, 0.1667, 0.271], ["H", 0.3333, 0.5, 0.271], ["H", 0.5, 0.8333, 0.271], ["H", 0.6667, 0.6667, 0.271], ["H", 0.6667, 0.1667, 0.271], ["H", 0.8333, 0.5, 0.271], ["H", 0.0, 0.8333, 0.271], ["H", 1.0, 0.3333, 0.271], ["O", 0.3547, 0.0253, 0.9064], ["O", 0.9945, 0.8802, 0.909], ["Hf", 0.1645, 0.9981, 0.9323], ["O", 0.3399, 0.299, 0.7844], ["O", 0.8074, 0.935, 0.8824], ["O", 0.5337, 0.8517, 0.9085], ["Ho", 0.5492, 0.1665, 0.7996], ["O", 0.2109, 0.1543, 0.8981], ["Ho", 0.842, 0.9518, 0.9332], ["O", 0.643, 0.8656, 0.7282], ["O", 0.9844, 0.7608, 0.7951], ["O", 0.6697, 0.3469, 0.9567], ["O", 0.755, 0.1892, 0.7901], ["Ho", 0.3585, 0.3687, 0.6969], ["O", 0.3372, 0.1714, 0.957], ["O", 0.8213, 0.6559, 0.6737], ["O", 0.5131, 0.011, 0.673], ["O", 0.8486, 0.4543, 0.826], ["O", 0.6983, 0.7169, 0.9135], ["O", 0.4311, 0.3584, 0.8484], ["O", 0.6258, 0.3793, 0.7871], ["O", 0.695, 0.6366, 0.8476], ["O", 0.8509, 0.6561, 0.9602], ["Ho", 0.6004, 0.7242, 0.818], ["Hf", 0.0122, 0.105, 0.8675], ["O", 0.1331, 0.3301, 0.8563], ["O", 0.316, 0.5852, 0.8408], ["O", 0.398, 0.5033, 0.735], ["O", 0.6882, 0.1849, 0.9046], ["O", 0.4418, 0.2681, 0.732], ["Ho", 0.6692, 0.02, 0.874], ["O", 0.5268, 0.873, 0.8393], ["O", 0.1509, 0.168, 0.722], ["Hf", 0.3543, 0.153, 0.8666], ["O", 0.6557, 0.5316, 0.7271], ["O", 0.1924, 0.1413, 0.8376], ["O", 0.1823, 0.8501, 0.9561], ["Ho", 0.8053, 0.4918, 0.7043], ["O", 0.3306, 0.1537, 0.6737], ["Hf", 0.9957, 0.3055, 0.9372], ["Ho", 0.0915, 0.938, 0.6966], ["O", 0.1558, 0.7956, 0.6752], ["O", 0.9052, 0.8262, 0.7218], ["O", 0.1697, 0.3378, 0.9575], ["Ho", 0.8755, 0.8506, 0.7671], ["O", 0.0731, 0.0289, 0.7809], ["Hf", 0.2103, 0.513, 0.8811], ["Ho", 0.657, 0.4223, 0.8592], ["Hf", 0.8323, 0.7557, 0.8801], ["O", 0.4327, 0.5523, 0.7939], ["Ho", 0.6791, 0.7072, 0.7], ["O", 0.9815, 0.4998, 0.6738], ["O", 0.1774, 0.3319, 0.6697], ["O", 0.0028, 0.0407, 0.672], ["Hf", 0.1678, 0.6203, 0.6944], ["O", 0.6657, 0.8293, 0.9628], ["O", 0.5035, 0.3047, 0.9008], ["O", 0.502, 0.957, 0.7761], ["O", 0.637, 0.3112, 0.6775], ["Hf", 0.2883, 0.3799, 0.8222], ["O", 0.8443, 0.1721, 0.6724], ["O", 0.361, 0.5267, 0.9064], ["O", 0.8677, 0.1396, 0.8475], ["O", 0.7365, 0.9072, 0.79], ["O", 0.2514, 0.7071, 0.7349], ["Hf", 0.5261, 0.4678, 0.7634], ["O", 0.9676, 0.4649, 0.9593], ["Hf", 0.6806, 0.0104, 0.6954], ["O", 0.8982, 0.5201, 0.7505], ["O", 0.3097, 0.0297, 0.7879], ["Hf", 0.5412, 0.1743, 0.9292], ["Hf", 0.0199, 0.2219, 0.7], ["O", 0.0323, 0.44, 0.9036], ["Ho", 0.9341, 0.313, 0.8187], ["O", 0.8555, 0.1136, 0.729], ["Hf", 0.2513, 0.1381, 0.7568], ["Hf", 0.3237, 0.7813, 0.8399], ["Ho", 0.2422, 0.5242, 0.7598], ["Hf", 0.7014, 0.026, 0.762], ["O", 0.0293, 0.0108, 0.9609], ["O", 0.3203, 0.6487, 0.6707], ["O", 0.4925, 0.0139, 0.9577], ["Ho", 0.3388, 0.8297, 0.9263], ["O", 0.4947, 0.5118, 0.9582], ["O", 0.6052, 0.1032, 0.7266], ["O", 0.8423, 0.1443, 0.9597], ["O", 0.2763, 0.9891, 0.7293], ["O", 0.1139, 0.4251, 0.7188], ["Hf", 0.3102, 0.8688, 0.7632], ["Hf", 0.8368, 0.5105, 0.9361], ["O", 0.2457, 0.7339, 0.7976], ["O", 0.5431, 0.1873, 0.8472], ["Hf", 0.5263, 0.6891, 0.9331], ["O", 0.9719, 0.9052, 0.8482], ["O", 0.2444, 0.7122, 0.8819], ["Ho", 0.351, 0.3443, 0.9284], ["O", 0.5171, 0.5291, 0.671], ["O", 0.2708, 0.9412, 0.8451], ["O", 0.9794, 0.1595, 0.909], ["O", 0.6733, 0.8606, 0.6688], ["Hf", 0.4797, 0.1458, 0.701], ["O", 0.8179, 0.5613, 0.8936], ["Hf", 0.8324, 0.5496, 0.7884], ["O", 0.7051, 0.6427, 0.7828], ["O", 0.1284, 0.3745, 0.7951], ["O", 0.3591, 0.6899, 0.9578], ["Hf", 0.1197, 0.9424, 0.8176]]}, "definitions": "The barrier for holes is the channel's valence edge less the insulator's, and that for electrons is the insulator's conduction edge less the channel's. By our own rule, the glass's valence edge passes over one filled level for every 20 anions, which in oxides usually puts it 0.2 to 0.7 eV under the highest, and with nitrogen can put it further. Its conduction edge passes over up to as many empty levels that are spread over fewer than ten atoms.", "run_times": ["r²SCAN and HSE06 on the channel's crystal in our DFT code (4 atoms): 11 s on 16 vCPUs (Intel Xeon).", "melt, quench and vibrations of the glass with PET-MAD, 6 runs (98 atoms): 1,258 to 1,694 s each on 4 vCPUs (AMD EPYC).", "r²SCAN relaxation of the glass in our DFT code, 6 runs (98 atoms): 196 to 528 s each on 16 vCPUs (AMD EPYC, Intel Xeon).", "levels of the glass in our DFT code, once with HSE06 and twice with dielectric-dependent PBE0, 6 runs (98 atoms): 441 to 829 s each on 16 vCPUs (AMD EPYC, Intel Xeon).", "melt and quench of the insulator on the channel with PET-MAD, 10 runs (275 atoms): 1,005 to 2,086 s each on 16 vCPUs (AMD EPYC, Intel Xeon).", "r²SCAN relaxation of the stack in our DFT code, 10 runs (365 atoms): 457 to 1,437 s each on 16 vCPUs (Intel Xeon)."]}